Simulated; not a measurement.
{"formula": "BaPt2BiAs", "space_group": "P2_1/m", "property": "electric field gradients and quadrupole couplings", "method": {"name": "r²SCAN", "program": "dft", "known_error": "In our tests on 74 crystals, 83 quadrupole couplings of various elements lay typically 10% from the measured ones, and within 25% four times in five, though small ones can be far off."}, "notes": ["The gradients are for atoms at rest. Vzz is the tensor's principal value of largest size. A coupling is the size of eQVzz/h, for the isotope's tabulated quadrupole moment Q (Stone, IAEA, INDC(NDS)-0833, 2021, and for Bi arXiv:2503.19488). A site's number counts its element's sites in the structure's order. The gradients are calculated with harder PAW data than usual, which can change the gradients at elements other than Bi by about a tenth.", "Spin–orbit coupling is left out, which can move the gradients at and beside Pt and Bi. In our tests it moved some heavy elements' by next to nothing, and Bi's in Bi₂Se₃ by over half."], "caution": "Some of these results are doubtful; see the notes after them.", "values": {"sites": {"Ba": {"Vzz_1e21_V_per_m2": -5.08, "asymmetry": 0.28, "isotope": "137Ba", "quadrupole_coupling_size_MHz": 29.0, "highest_NQR_line_MHz": 14.7}, "Pt1": {"Vzz_1e21_V_per_m2": null}, "Pt2": {"Vzz_1e21_V_per_m2": null}, "Bi": {"Vzz_1e21_V_per_m2": 43.8, "asymmetry": 0.54, "Vzz_axis": "along a", "isotope": "209Bi", "quadrupole_coupling_size_MHz": 447, "highest_NQR_line_MHz": 72.8}, "As": {"Vzz_1e21_V_per_m2": 4.65, "asymmetry": 0.43, "isotope": "75As", "quadrupole_coupling_size_MHz": 35.0, "highest_NQR_line_MHz": 18.0}}}, "structure": {"cell": {"a": 5.222, "b": 4.517, "c": 10.603, "beta": 85.52}, "sites": [["Ba", "2e", 0.2115, 0.25, 0.2795], ["Pt", "2e", 0.2792, 0.25, 0.8595], ["Pt", "2e", 0.6473, 0.25, 0.4669], ["Bi", "2e", 0.7543, 0.25, 0.9879], ["As", "2e", 0.2655, 0.25, 0.6297]], "relaxed_in": "r²SCAN", "starting_structure": "a calculated one from the Open Quantum Materials Database"}, "ground_state": {"method": "r²SCAN", "program": "dft", "energy_above_hull_meV_per_atom": 47, "magnetic_order": "none"}, "notes_on_the_results": {"notes": ["In 10²¹ V/m², Vzz comes out as −14.8 (asymmetry 0.71) at Pt1 and +30.2 (asymmetry 0.70) at Pt2. That isn't given as a value, since it's what is left of large parts that cancel, on which our codes have disagreed.", "By Löwdin's projections, Bi's p orbital along the axis of Vzz holds 0.96 electrons, and the two across it 1.13 each on average. These counts move charge from anions to cations, so they compare only between sites with like neighbours, and to about 0.03 electron. In our tests an imbalance of under 0.2 electron followed the gradient poorly.", "At Ba and As, a coarser mesh of k-points may change the gradient by up to a quarter, or by 0.04 × 10²¹ V/m² where it is small.", "The remaining notes are on the crystal's structure and ground state.", "The crystal's relaxation moved far from the starting structure."]}, "run_times": {"this_property": ["r²SCAN single point with electric field gradients, 2 runs (10 atoms, 800 eV cutoff): 96 s (720 k-points) and 3.4 min (1,664 k-points) on 16 vCPUs (Intel Xeon).", "r²SCAN single point (10 atoms, 360 k-points): 13 s on 16 vCPUs (AMD EPYC).", "Together these used 84 vCPU-minutes."]}}